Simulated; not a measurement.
{"formula": "Ag5AsSe4", "space_group": "P1", "property": "spin–orbit splittings at the band edges", "method": {"name": "r²SCAN with spin–orbit coupling", "program": "dft", "known_error": "In our tests on 11 semiconductors with no atom heavier than tellurium, r²SCAN's split-off energies were typically 5% under the measured ones (in Carrier and Wei, arXiv:cond-mat/0403409), while its gaps are usually too narrow, and its spin splittings have had only one test against measurement (Sakano et al., arXiv:1205.3005)."}, "notes": ["The bands, and so the gap, were made self-consistent with spin–orbit coupling, with no atom moved.", "Coordinates of k are in the reciprocal axes of the conventional cell.", "The remaining notes are on the crystal's structure and ground state.", "r²SCAN+rVV10 puts Cu's and Ag's filled d levels too high, so such a compound's gap is typically 0.6 to 1.1 eV too narrow, and can close."], "caution": "The crystal's structure or ground state is in some doubt; see the notes after the results.", "structure": {"cell": {"a": 4.361, "b": 6.647, "c": 7.8, "alpha": 94.12, "beta": 91.54, "gamma": 80.26}, "sites": [["Ag", "1a", 0, 0, 0], ["Ag", "1a", -0.3231, 0.2963, 0.6479], ["Ag", "1a", 0.2505, 0.983, 0.6653], ["Ag", "1a", 1.1072, 0.5625, 0.8159], ["Ag", "1a", 0.4352, -0.0041, 0.2994], ["As", "1a", 0.1121, 0.5599, 0.3138], ["Se", "1a", -0.0777, 0.2426, 0.3501], ["Se", "1a", 0.4154, 0.2237, 0.9179], ["Se", "1a", 0.8449, 0.7511, 0.5593], ["Se", "1a", 0.7465, 0.7, 0.0988]], "relaxed_in": "r²SCAN+rVV10", "starting_structure": "a calculated one from the Alexandria database"}, "values": {"r²SCAN_gap_without_the_coupling_eV": 1.08, "r²SCAN_gap_with_the_coupling_eV": 1.06, "valence_top_at": "near k = (0.01, 0.5, −0.15)", "conduction_bottom_at": "zone-boundary point k = (0.5, 0.5, −0.5)", "valence_spin_splitting_meV": 35, "valence_spin_splitting_coefficient_α_eV_Å": 0.2, "conduction_spin_splitting_meV": 0, "conduction_spin_splitting_coefficient_α_eV_Å": 0.11}, "ground_state": {"method": "r²SCAN+rVV10", "program": "dft", "energy_above_hull_meV_per_atom": 28, "magnetic_order": "none"}, "notes_on_the_results": {"notes": ["Without the coupling, neither edge is a threefold level that lies clear of the other bands, so no split-off energy is given.", "Spins at the valence edge: the band's two branches lie 35 meV apart. The edge lies 0.119 Å⁻¹ from the zone-boundary point k = (0, 0.5, 0), where time reversal makes them meet, and 14 meV higher than the band there. Near that point they part by 2αk, with a linear coefficient α of 0.20 eV Å roughly along [1 0 1], 0.16 roughly along [3 0 −1], and next to nothing at right angles to both. The spins mix Rashba's pattern with a radial one. Their component along any one axis makes up at most 62% of their squared length, with each direction of k weighted by its splitting squared. Rashba's pattern makes up 27% of the spins' squared length, with the same weights.", "Spins at the conduction edge: the band's two branches lie within 1 meV of each other. Near the zone-boundary point k = (0.5, 0.5, −0.5) they part by 2αk, with a linear coefficient α of 0.11 eV Å roughly along [3 −2 −1], 0.06 roughly along [1 3 −3], and next to nothing at right angles to both. The spins mix Rashba's pattern with Dresselhaus's. Their component along any one axis makes up at most 78% of their squared length, with each direction of k weighted by its splitting squared. Rashba's pattern makes up 65% of the spins' squared length, with the same weights.", "The remaining notes are on the crystal's structure and ground state.", "The crystal's relaxation moved far from the starting structure."]}, "run_times": {"this_property": ["r²SCAN single point (10 atoms, 48 k-points): 17 s on 4 vCPUs (AMD EPYC).", "r²SCAN single point (10 atoms, 180 k-points): 20 s on 16 vCPUs (AMD EPYC).", "r²SCAN single point with band energies (10 atoms, 48 k-points, bands at 154 k-points): 18 s on 16 vCPUs (AMD EPYC).", "r²SCAN single point with band energies, 3 runs (10 atoms, 48 k-points): from 20 s (bands at 15 k-points) to 31 s (bands at 44 k-points) on 4 vCPUs (AMD EPYC), summing to 78 s.", "r²SCAN+SOC single point with band energies (10 atoms, 48 k-points, with a search for the band edges over many further k-points): 79 s on 16 vCPUs (AMD EPYC).", "Together these used 38 vCPU-minutes."]}}